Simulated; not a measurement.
{"formula": "Mg2Cu5Zn", "space_group": "P4/mmm", "property": "optical response and colour of a metal", "method": {"name": "r²SCAN", "program": "dft", "known_error": "In our tests on 21 metals, its reflectance near 633 nm missed the measured one by 4 percentage points in the median, but by 19 to 28 in copper, TiN and AuAl₂, and in an earlier test by 38 in VN."}, "notes": ["The spectrum is that of independent particles, without local fields or spin–orbit coupling. The free electrons' damping isn't calculated, but taken as 0.1 eV. The transitions between bands are smeared by 0.1 eV, and their lifetimes, which would smooth peaks and dips, are left out.", "A reflectance is a flat surface's at normal incidence, and the colour is that of its mirror reflection in daylight. They and ε are means over polarisations. The film is free-standing and has that mean ε, and the sunlight is AM1.5G. The sphere is far smaller than the wavelength, and a value for a range is a mean over photon energy. The dip is the lowest clear local minimum from 390 to 750 nm, and its place is only rough.", "r²SCAN puts the filled d bands of Cu too high, so any transitions from them begin too low, in a true metal by some tenths of an eV.", "The lowest plasmon is taken as the first energy at which ε₁ rises through zero with an ε₂ under 2, or under 5 if that zero is sharp. The strongest peak of energy loss can lie far higher. Over 8 eV ε₁ often grazes zero, so the plasmon can be many eV wide, and another zero could have counted. Its energy hasn't been tested against measurement."], "values": {"unscreened_plasma_energy_of_free_electrons_eV": 8.56, "least_unscreened_plasma_energy_over_polarisations_eV": 8.48, "polarisation_of_plasmon_and_onset": "none, as they are those of the mean ε", "lowest_plasmon_eV": 13.24, "interband_onset_eV": null, "reflectance_percent": {"450 nm": 39, "550 nm": 74, "633 nm": 93, "650 nm": 94}, "permittivity_at_633_nm": {"ε1": -14, "ε2": 2.0}, "dip_in_reflectance": {"wavelength_nm": 460, "reflectance_percent": 37}, "interband_ε2": {"0.5 eV": 60, "0.75 eV": 14, "1 eV": 5.6, "1.25 eV": 2.7, "1.5 eV": 1.6, "2 eV": 1.1, "3 eV": 13, "5 eV": 4.9}, "plasmonic_quality_−ε1/ε2_at_633_nm": 7.1, "colour_CIELAB": {"L*": 89, "a*": 9, "b*": 31, "C*": 33}, "sunlight_absorbed_by_an_opaque_piece_percent": 17, "daylight_through_a_10_nm_film_percent": 60, "width_of_hyperbolic_range_eV": 0.0, "absorption_of_a_small_sphere_in_water_um2_per_um3": {"400 to 700 nm": 27, "700 to 1350 nm": 0.59}, "mean_interband_ε2_from_800_to_2500_nm": 11}, "structure": {"cell": {"a": 4.196, "c": 6.015}, "sites": [["Mg", "1a", 0, 0, 0], ["Mg", "1d", 0.5, 0.5, 0.5], ["Cu", "1b", 0, 0, 0.5], ["Cu", "4i", 0, 0.5, 0.254], ["Zn", "1c", 0.5, 0.5, 0]], "relaxed_in": "r²SCAN", "starting_structure": "a calculated one from the Open Quantum Materials Database"}, "ground_state": {"method": "r²SCAN", "program": "dft", "energy_above_hull_meV_per_atom": 81, "magnetic_order": "none"}, "notes_on_the_results": {"notes": ["The free electrons' plasma energy is 8.56 eV (8.6 across c and 8.5 along c). The mean ε₁ first rises through zero at 2.68 eV, but with an ε₂ of 7.5 that is too damped to count as a plasmon. The lowest zero that is sharp, or has little loss, is the plasmon at 13.24 eV.", "Up to 8 eV, the mean ε₂ of the transitions between bands has a local peak of 14 at 3.1 eV. It is already over 1 at 0.3 eV, the lowest energy that is looked at, so no onset is given. A clear window, in which it stays under 1 just above the plasmon, is looked for only where the plasmon lies under 5 eV.", "Between 0.5 and 5 eV, a small sphere of it in water absorbs with its most prominent peak at 2.37 eV, where its cross-section for each volume is 58 μm² per μm³ and ε is −4.3 + 4.1i. By 5 eV that cross-section has risen further, to 108. The sphere's plasmon needs ε₁ near −3.5 and a small ε₂.", "From 2.87 eV to 2.94 eV, ε₁ is negative for one polarisation and positive for another. But to count as hyperbolic it has to be larger in size than ε₂ in both, and no such range is 0.05 eV wide. Within that stretch it comes nearest at 2.91 eV, where ε is −0.52 + 12i across c and 0.47 + 12i along c."]}, "run_times": {"this_property": ["r²SCAN single point with independent-particle optics (8 atoms, 576 k-points, 100 bands, k·p interpolation between the k-points): 72 s on 4 vCPUs (AMD EPYC)."]}}